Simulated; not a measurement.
{"material": "amorphous Si₇₁H₂₉ at 2.056 g/cm³", "nominal_atomic_percent": {"H": 29.0, "Si": 71.0}, "how_its_cells_were_made": "Learned potentials (NEPs) cooled 6 melts of about 124 atoms (starting temperature 2100 to 2200 K) at 4.5 to 78 K/ps, at the stated density. Of several coolings of each, the amorphous one of lowest energy was annealed by the learned potential PET-MAD. The amorphous ones were 6 from NEP89. VASP, in r²SCAN+rVV10 without spin, then relaxed each glass's atoms at 0 K. Springs hindered gas molecules from forming while it was hot. The density is an input. So fast a quench leaves far more dangling bonds than a real film has, and the composition may really crystallise or unmix.", "cell": "Number 4 of 6. One cell's values scatter about the glass's.", "atoms_in_the_cell": {"H": 36, "Si": 89}, "structure": {"method": "A learned potential's quench, last relaxed in r²SCAN+rVV10 by our DFT code.", "cubic_cell_side_angstrom": 12.699, "positions_angstrom": {"H": [[5.17, 0.25, 7.03], [7.39, 11.29, 8.88], [9.28, 1.29, 10.42], [5.87, 10.54, 12.6], [5.21, 9.37, 2.58], [12.28, 10.69, 3.89], [5.44, 12.21, 2.23], [12.46, 1.9, 4.8], [4.97, 3.06, 2.5], [2.11, 0.21, 4.65], [9.54, 3.21, 10.09], [7.16, 12.57, 0.5], [8.52, 9.63, 9.27], [8.16, 0.35, 7.64], [8.08, 3.87, 11.8], [6.94, 0.76, 5.8], [9.95, 0.53, 12.69], [8.43, 11.82, 2.43], [0.37, 6.57, 8.03], [10.73, 4.76, 9.04], [9.63, 2.46, 2.23], [8.86, 5.6, 3.77], [7.64, 8.85, 2.69], [8.28, 3.92, 1.24], [4.22, 10.3, 0.8], [4.76, 0.23, 4.41], [9.52, 2.35, 6.71], [3.24, 6.63, 9.83], [7.69, 2.14, 1.01], [9.51, 1.18, 4.63], [10.94, 9.89, 7.82], [6.44, 10.57, 5.19], [4.85, 5.13, 2.58], [7.87, 9.55, 0.24], [7.41, 2.2, 3.69], [8.51, 11.17, 11.08]], "Si": [[8.36, 6.06, 9.59], [1.2, 1.83, 9.05], [5.23, 3.42, 5.76], [0.52, 10.36, 10.54], [3.41, 1.18, 9.37], [0.97, 7.73, 7.31], [1.04, 5.29, 10.0], [10.31, 7.34, 9.07], [3.04, 3.18, 4.99], [10.66, 5.11, 5.87], [2.25, 4.41, 11.84], [2.75, 10.17, 0.9], [9.3, 6.76, 0.57], [2.28, 8.13, 12.47], [5.83, 5.61, 12.41], [6.98, 1.28, 0.03], [8.28, 8.25, 5.62], [0.54, 0.57, 0.21], [0.86, 5.36, 2.33], [4.95, 7.01, 6.7], [7.64, 4.49, 8.03], [2.31, 4.0, 8.53], [2.73, 8.05, 4.14], [12.08, 4.23, 0.83], [11.13, 12.35, 12.4], [2.36, 1.13, 5.79], [10.85, 3.26, 2.5], [0.61, 2.77, 12.17], [12.06, 6.8, 10.59], [6.74, 2.48, 8.86], [12.67, 1.96, 3.33], [4.52, 3.39, 9.17], [2.44, 11.37, 2.95], [9.84, 12.5, 5.08], [7.63, 5.25, 1.18], [4.56, 6.26, 1.6], [10.26, 7.32, 6.66], [8.65, 11.8, 7.0], [0.44, 12.55, 2.4], [5.29, 8.88, 10.0], [7.38, 11.75, 10.29], [4.69, 1.76, 12.54], [4.86, 8.03, 3.12], [3.3, 10.39, 7.22], [12.14, 8.79, 1.61], [4.5, 3.85, 11.45], [3.16, 8.06, 10.27], [8.38, 8.47, 12.05], [6.75, 7.24, 10.9], [12.02, 3.96, 9.11], [11.81, 12.35, 6.38], [0.57, 7.55, 3.38], [5.45, 4.93, 7.55], [10.83, 5.49, 12.07], [7.11, 10.11, 6.46], [12.0, 1.97, 10.37], [2.35, 10.19, 5.01], [7.79, 1.26, 10.54], [12.18, 8.23, 5.57], [7.26, 5.39, 3.5], [3.57, 0.02, 7.43], [3.88, 12.62, 11.25], [0.38, 1.55, 6.88], [8.89, 8.97, 3.5], [5.49, 10.9, 11.21], [10.64, 11.33, 8.11], [12.46, 3.86, 6.78], [7.25, 3.37, 4.59], [10.37, 7.49, 2.44], [4.3, 0.1, 2.99], [0.04, 10.47, 5.29], [9.57, 11.18, 3.16], [1.93, 4.64, 6.35], [0.07, 8.54, 12.0], [9.62, 9.24, 10.22], [6.34, 7.14, 4.79], [1.78, 9.34, 8.81], [9.18, 4.36, 10.93], [5.31, 9.17, 7.67], [11.04, 11.15, 10.38], [3.86, 2.18, 1.99], [1.94, 3.27, 2.94], [8.9, 3.64, 6.28], [10.51, 5.37, 3.58], [1.9, 11.65, 11.96], [2.42, 6.06, 0.79], [2.72, 6.81, 6.1], [11.42, 11.06, 1.74], [6.15, 1.55, 6.79]]}}, "density": {"method": "It's an input.", "g_per_cm3": 2.06}, "pressure": {"method": "The static pressure at that density, in r²SCAN+rVV10 by our DFT code.", "known_error": "It was within 1.5 GPa of VASP's in 19 films. It depends on the quench, and isn't a prediction of a deposited film's stress.", "gpa": 1.8}, "thermal_conductivity": {"method": "Calculated by the harmonic theory of Allen and Feldman, in r²SCAN+rVV10 without spin, by our plane-wave PAW DFT code. That relaxed the cell's atoms again at its volume, to 0.003 eV/Å, and found its force constants by perturbation theory, at 500 eV and the k-point (¼, ¼, ¼). They were interpolated to 4×4×4 wavevectors. The long-ranged forces of the Born charges are left out in this cell, where the filled and empty levels at that k-point, which may be a defect's, lie within 0.5 eV, and the levels there are smeared by 0.05 eV. A mode's diffusivity sums its couplings to the others by the heat flux, and we gave that sum's delta function a Gaussian's standard deviation of 1.1 meV, which is four spacings of the lower half of the modes. The modes have Bose–Einstein statistics, and the structure is frozen at every temperature. Anharmonicity, the long free paths of sound waves, any electrons' heat and a film's interfaces are left out.", "known_error": "It failed its check, and can read far too low. For 17 films of silicon nitride, silicon and carbon at room temperature, it gave a median 0.7 of the measured value, and 0.4 to 1.0 for eight in ten. It told them apart no better than one constant does. Hydrogenated silicon came out at a third of the measured value, and a bulk diamond-like carbon at under a tenth. Three carbon films read 0.8 to 1.5 at room temperature, and 0.4 to 0.9 at 100 K.", "cautions": ["Some of these results are doubtful; see the notes after them."], "at_300_k_w_per_m_k": 0.558, "along_x_y_and_z_at_300_k_w_per_m_k": [0.509, 0.577, 0.587], "by_temperature_w_per_m_k": {"100 K": 0.343, "150 K": 0.44, "200 K": 0.498, "250 K": 0.534, "300 K": 0.558, "400 K": 0.585, "500 K": 0.599, "600 K": 0.607}, "notes_on_the_results": {"cautions": ["In this cell, halving or doubling the Gaussian changes the value at 100 K by 11%."]}}, "run_times": ["r²SCAN+rVV10 relaxation, perturbation theory and Allen–Feldman sums in our DFT code (125 atoms): 1,662 s on 16 vCPUs (AMD EPYC)."]}